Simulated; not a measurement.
{"formula": "NiRhIO6", "space_group": "P-31c", "property": "magnetic ground state among collinear orders", "method": {"name": "r²SCAN", "program": "dft", "known_error": "On insulators without a U in our tests, it told rightly whether a magnet has a net moment or is an antiferromagnet in 124 of 135, missed measured ordered moments by 0.4 μB on average, and gave an order to 9 of 22 that really have none. Its competing phases and elements may have used any of our builds. Put on one zero, their energies agreed within 0.13 meV per atom in nine of ten, but about one magnetic run in fifty ended in another state."}, "notes": ["The moments are spins alone, and a site's is that within a sphere whose radius is about 0.4 of its atom's shortest bond.", "The values with spin–orbit coupling rest on a further run, with no atom moved and the spins started along c. All the others leave it out."], "caution": "Some of these results are doubtful; see the notes after them.", "structure": {"cell": {"a": 5.083, "c": 8.747}, "sites": [["Ni", "2b", 0, 0, 0], ["Rh", "2c", "1/3", "2/3", 0.25], ["I", "2d", "2/3", "1/3", 0.25], ["O", "12i", 0.0142, 0.3554, 0.6297]], "relaxed_in": "r²SCAN", "starting_structure": "a calculated one from the Alexandria database"}, "values": {"magnetic_order": "antiferromagnetic", "kind_of_order_is_decided_in_this_method": true, "net_moment_μB_per_formula_unit": 0.0, "site_moments_μB": {"Ni": [1.67, -1.67]}, "with_spin_orbit": {"sizes_of_spin_moments_μB": {"Ni": 1.67}}, "without_it_on_the_same_k_points": {"sizes_of_spin_moments_μB": {"Ni": 1.67}}, "list_of_orders": [{"order": "the ground state's order (spins opposed in all of the Ni–Ni pairs at 4.37 Å and none at 5.08 Å)", "energy_meV_per_magnetic_atom": -12.3}, {"order": "spins opposed in none of the Ni–Ni pairs at 4.37 Å and 2/3 at 5.08 Å", "energy_meV_per_magnetic_atom": -7.0}, {"order": "spins opposed in half of the Ni–Ni pairs at 4.37 Å and 2/3 at 5.08 Å", "energy_meV_per_magnetic_atom": -6.7}, {"order": "spins opposed in all of the Ni–Ni pairs at 4.37 Å and 2/3 at 5.08 Å", "energy_meV_per_magnetic_atom": -6.5}, {"order": "parallel spins", "energy_meV_per_magnetic_atom": 0}]}, "ground_state": {"method": "r²SCAN", "program": "dft", "energy_above_hull_meV_per_atom": 71}, "notes_on_the_results": {"notes": ["By their coarse meshes of k-points, the list's energies can be several meV off.", "Spins are opposed in all of the Ni–Ni pairs at 4.37 Å and in none at 5.08 Å. The spins form alternating (001) layers, 4.4 Å apart.", "This is the lowest state found from eight collinear starts. The list's distances and energies, per Ni, are from rougher runs with fewer k-points, on the structure relaxed from parallel spins. With the full k-points, and relaxed only where that promised a gain, this state lies 12.2 meV per Ni below parallel spins. Relaxing this order promised next to no gain, so its structure is the one to which the parallel start relaxed. The list leaves out further states, from −6.2 up.", "Without a U, the gap in r²SCAN of a compound with moments on an open d shell can be several times too narrow."]}}